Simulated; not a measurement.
{"series": "Loss of an alkene from OiPr in MCl2(OiPr), in the gas", "what_changes": "the central atom, M", "about": "These values are gathered from the members' own records, and the series may have further members that aren't given here. A pair of members is compared in the methods that have both. The methods disagree on it if two put it in opposite orders, each by more than any stated margin, and it's otherwise too close to tell if one is within that margin. Signs are counted likewise. A percentage is null where the mean size is within the margin. Agreement between methods doesn't show that they're right.", "quantities": [{"quantity": "the reaction's enthalpy at 298 K, in kJ/mol", "methods_and_checks": ["Single points, in Gaussian bases, on PBE0-D3(BJ) structures, with shared vibrational and spin–orbit terms. CCSD(T) is in a triple-zeta basis, with MP2's correction to quadruple zeta. A member may never have been made. The check that follows covers only the members that are marked as within it. On 16 measured enthalpies of reductive elimination (of H2, CH4, SiH4 or a halogen, mostly from groups 13 and 14), ωB97M-V is off by a mean of 11 kJ/mol (3.7%), and passes the marks that were set beforehand."], "members": [{"member": "BCl2(OiPr)", "ωB97M-V": 69.6, "PBE0-D3(BJ)": 76.6, "r²SCAN-D4": 72.4, "ωB97M(2)": 72.2, "CCSD(T)": 67.0}, {"member": "AlCl2(OiPr)", "ωB97M-V": 59.1, "PBE0-D3(BJ)": 67.9, "r²SCAN-D4": 62.4, "ωB97M(2)": 60.0, "CCSD(T)": 54.4}, {"member": "GaCl2(OiPr)", "ωB97M-V": 60.8, "PBE0-D3(BJ)": 68.9, "r²SCAN-D4": 65.4, "ωB97M(2)": 63.8, "CCSD(T)": 58.9}], "agreement": {"margin": 4.0, "all methods": {"on_each_member's_sign": {"agree": 3, "disagree": 0}, "on_each_pair's_order": {"agree": 2, "disagree": 0, "too_close_to_tell": 1}}, "PBE0-D3(BJ) against ωB97M-V": {"on_each_member's_sign": {"agree": 3, "disagree": 0}, "on_each_pair's_order": {"agree": 2, "disagree": 0, "too_close_to_tell": 1}, "mean_difference": 7.97, "mean_absolute_difference_as_percent_of_the_mean_size": 12.6, "mean_absolute_difference_in_changes_between_members_as_percent_of_their_mean_size": 17.1}, "r²SCAN-D4 against ωB97M-V": {"on_each_member's_sign": {"agree": 3, "disagree": 0}, "on_each_pair's_order": {"agree": 2, "disagree": 0, "too_close_to_tell": 1}, "mean_difference": 3.57, "mean_absolute_difference_as_percent_of_the_mean_size": 5.6, "mean_absolute_difference_in_changes_between_members_as_percent_of_their_mean_size": 17.1}, "ωB97M(2) against ωB97M-V": {"on_each_member's_sign": {"agree": 3, "disagree": 0}, "on_each_pair's_order": {"agree": 2, "disagree": 0, "too_close_to_tell": 1}, "mean_difference": 2.17, "mean_absolute_difference_as_percent_of_the_mean_size": 3.4, "mean_absolute_difference_in_changes_between_members_as_percent_of_their_mean_size": 20.0}, "CCSD(T) against ωB97M-V": {"on_each_member's_sign": {"agree": 3, "disagree": 0}, "on_each_pair's_order": {"agree": 2, "disagree": 0, "too_close_to_tell": 1}, "mean_difference": -3.07, "mean_absolute_difference_as_percent_of_the_mean_size": 4.9, "mean_absolute_difference_in_changes_between_members_as_percent_of_their_mean_size": 26.7}}}, {"quantity": "the saddle point's enthalpy over the separate reactants at 298 K, in kJ/mol", "methods_and_checks": ["Single points, in Gaussian bases, on PBE0-D3(BJ) structures, with shared vibrational and spin–orbit terms. CCSD(T) is in a triple-zeta basis, with MP2's correction to quadruple zeta. A member may never have been made. The check that follows covers only the members that are marked as within it. A check on 9 measured activation energies (of β-hydride elimination from alkyls of B, Al and Ga, and of the decay of SiH4, Si2H6 and GeH4) missed its marks, as only 5 gave a saddle in PBE0. With ωB97M-V added for such saddles, 9 of the same cases give one, and ωB97M-V is off by a mean of 10 kJ/mol (6.3%), and most on Si2H6, whose saddle lies under its products. Its changes between like molecules are 83% off, and too few are clear for a verdict."], "members": [{"member": "BCl2(OiPr)", "ωB97M-V": 226.7, "PBE0-D3(BJ)": 221.4, "r²SCAN-D4": 205.4, "ωB97M(2)": 232.1, "CCSD(T)": 237.0}, {"member": "AlCl2(OiPr)", "ωB97M-V": 246.2, "PBE0-D3(BJ)": 241.7, "r²SCAN-D4": 225.7, "ωB97M(2)": 246.8, "CCSD(T)": 253.0}, {"member": "GaCl2(OiPr)", "ωB97M-V": 240.2, "PBE0-D3(BJ)": 233.1, "r²SCAN-D4": 216.7, "ωB97M(2)": 240.2, "CCSD(T)": 245.3}], "agreement": {"margin": 4.0, "all methods": {"on_each_member's_sign": {"agree": 3, "disagree": 0}, "on_each_pair's_order": {"agree": 3, "disagree": 0}}, "PBE0-D3(BJ) against ωB97M-V": {"on_each_member's_sign": {"agree": 3, "disagree": 0}, "on_each_pair's_order": {"agree": 3, "disagree": 0}, "mean_difference": -5.63, "mean_absolute_difference_as_percent_of_the_mean_size": 2.4, "mean_absolute_difference_in_changes_between_members_as_percent_of_their_mean_size": 13.3}, "r²SCAN-D4 against ωB97M-V": {"on_each_member's_sign": {"agree": 3, "disagree": 0}, "on_each_pair's_order": {"agree": 3, "disagree": 0}, "mean_difference": -21.8, "mean_absolute_difference_as_percent_of_the_mean_size": 9.2, "mean_absolute_difference_in_changes_between_members_as_percent_of_their_mean_size": 15.4}, "ωB97M(2) against ωB97M-V": {"on_each_member's_sign": {"agree": 3, "disagree": 0}, "on_each_pair's_order": {"agree": 3, "disagree": 0}, "mean_difference": 2.0, "mean_absolute_difference_as_percent_of_the_mean_size": 0.8, "mean_absolute_difference_in_changes_between_members_as_percent_of_their_mean_size": 27.7}, "CCSD(T) against ωB97M-V": {"on_each_member's_sign": {"agree": 3, "disagree": 0}, "on_each_pair's_order": {"agree": 3, "disagree": 0}, "mean_difference": 7.4, "mean_absolute_difference_as_percent_of_the_mean_size": 3.1, "mean_absolute_difference_in_changes_between_members_as_percent_of_their_mean_size": 26.7}}}]}